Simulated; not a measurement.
{"formula": "CaSi(BO3)2", "space_group": "R-3", "property": "point defect", "of": {"defect": "N on O's site"}, "method": {"name": "DD-RSH-CAM supercell at one k-point, with the atoms held where r²SCAN left them after a search in PBEsol, and corrected for its size", "program": "VASP 6.6.1, with our DFT code for the band gap and the permittivities, and pydefect 0.10.1 for the correction", "known_error": "Four deep acceptors' levels were 0.4 to 1.2 eV deeper than measured."}, "notes": ["Charges from +1 to −1 were calculated, in a supercell of 110 atoms whose images lie 10.6 Å apart. There, at one mean-value k-point, away from Γ, VASP relaxed ten defect structures with PBEsol, and then, with r²SCAN, the best at each charge that the defect held. A relaxation stops, often at its first step in the second functional, once it is predicted to gain under 4 meV more in the first or 8 meV in the second, and that gain is counted. One that runs out of steps may have up to 50 meV left. The size correction (after Kumagai and Oba) uses a static permittivity of 7.3 to 9.0 by axis.", "Each charge's spin was chosen at a k-point that splits degenerate levels, and in PBEsol unless another came close there, so a higher one may be the true one. Only the nearest neighbours are listed, so longer bonds may be left out.", "In our tests on nine oxides of Zn, Cd or main-group metals, DD-RSH-CAM's gap was always wider than the measured one, by 0.7 eV on average. So this gap may be too wide, and levels may lie nearer one edge or both than is given.", "The remaining notes are on the crystal's structure and ground state.", "The gap in r²SCAN is typically 20 to 30% too narrow, by our tests."], "caution": "Some of these results are doubtful; see the notes after them.", "values": {"host_band_gap_eV": 10.26, "stable_charges": [1, 0, -1], "transition_levels": [{"charges": "+1/0", "above_valence_band_eV": 2.81, "below_conduction_band_eV": 7.45}, {"charges": "0/-1", "above_valence_band_eV": 5.2, "below_conduction_band_eV": 5.07}]}, "structure": {"cell": {"a": 4.616, "c": 15.314}, "sites": [["Ca", "3a", 0, 0, 0], ["Si", "3b", 0, 0, 0.5], ["B", "6c", 0, 0, 0.2307], ["O", "18f", 0.0102, 0.4048, 0.9016]], "relaxed_in": "r²SCAN", "starting_structure": "a calculated one from the Open Quantum Materials Database"}, "ground_state": {"method": "r²SCAN", "program": "our DFT code", "energy_above_hull_meV_per_atom": 68, "magnetic_order": "none"}, "notes_on_the_results": {"notes": ["VASP then ran DD-RSH-CAM on three of the defect's structures and on the perfect cell, with the atoms held. Those are the states that were stable in r²SCAN or might become so, and the hybrid hasn't tested any other charge. The valence-band top is the perfect cell's highest level, moved by r²SCAN's step from its k-point to the true top, and the gap of 10.3 eV is DD-RSH-CAM's by our DFT code. DD-RSH-CAM's share of exact exchange falls from 100% at short range to 34% at long range, which is the inverse of the crystal's electronic permittivity, and is half way between at 0.3 Å.", "As the Fermi level rises through the gap, the defect's charge goes from +1 to 0, then −1. (+1/0) lies 2.81 eV above the valence-band top and 7.45 eV below the conduction-band bottom. (0/−1) lies 5.20 eV above the valence-band top and 5.07 eV below the conduction-band bottom.", "Counting from the valence-band top, the study from r²SCAN's energies, in HSE06's gap of 7.9 eV, has (+1/0) at 1.43 eV; (0/−1) at 3.54 eV. That puts (+1/0) 6.42 eV and (0/−1) 4.31 eV below HSE06's conduction-band bottom.", "At a charge of −1, it has 1 B at 1.38 Å and 1 Si at 1.74 Å, where O had 1 B at 1.37 Å and 1 Si at 1.79 Å. At a charge of 0, with one unpaired electron and 80% of the atoms' spin on one N, it has 1 B at 1.43 Å and 1 Si at 1.83 Å, where O had 1 B at 1.37 Å and 1 Si at 1.79 Å. At a charge of +1, with two unpaired electrons and 76% of the atoms' spin on one N, it has 1 B at 1.47 Å and 1 Si at 1.87 Å, where O had 1 B at 1.37 Å and 1 Si at 1.79 Å.", "At a charge of +1, DD-RSH-CAM leaves a force of 1.6 eV/Å, net of any in the perfect cell, on an atom, so that state might gain up to some tenths of an eV by relaxing."]}, "run_times": {"this_property": ["Our DFT code, r²SCAN DFPT permittivity and Born charges with their ground state (10 atoms, 100 k-points, further k-points of its own for the field's response): 7 s on 16 vCPUs (Intel Xeon).", "Our DFT code, RPA@r²SCAN dielectric matrix at one q-point with its ground state (10 atoms, 9 k-points, 846 empty bands, 150 eV screening cutoff): 16 s on 4 vCPUs (Intel Xeon).", "Our DFT code, DD-RSH-CAM single point (10 atoms, 4×4×4 k-mesh): 10 s on 16 vCPUs (Intel Xeon).", "Our DFT code, DD-RSH-CAM's screened stand-in single point with band energies (10 atoms, 4×4×4 k-mesh, bands at 2 k-points): 19 s on 16 vCPUs (Intel Xeon).", "Our DFT code, r²SCAN single point (10 atoms, 100 k-points): 5 s on 4 vCPUs (AMD EPYC).", "Our DFT code, HSE06 single point with band energies (10 atoms, 4×4×4 k-mesh, bands at 2 k-points): 29 s on 16 vCPUs (AMD EPYC).", "Our DFT code, r²SCAN single point with band energies (10 atoms, 200 k-points, bands at 4 k-points): 9 s on 4 vCPUs (AMD EPYC).", "Our DFT code, r²SCAN DFPT Γ-point phonons, permittivity and Born charges with their ground state (10 atoms, 100 k-points, further k-points of its own for the field's response): 13 s on 16 vCPUs (AMD EPYC).", "pydefect, finite-size charge corrections, 11 runs: 2 to 3 s each on 4 vCPUs, summing to 28 s.", "Its runs, timed or not, include those on the perfect crystal, and the semilocal search for the defect's structures."]}}